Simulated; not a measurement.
{"formula": "IrAl4Ge", "space_group": "I4_1/amd", "property": "optical response and colour of a metal", "method": {"name": "r²SCAN", "program": "dft", "known_error": "In our tests on 21 metals, its reflectance near 633 nm missed the measured one by 4 percentage points in the median, but by 19 to 28 in copper, TiN and AuAl₂, and in an earlier test by 38 in VN."}, "notes": ["The spectrum is that of independent particles, without local fields or spin–orbit coupling. The free electrons' damping isn't calculated, but taken as 0.1 eV. The transitions between bands are smeared by 0.1 eV, and their lifetimes, which would smooth peaks and dips, are left out.", "A reflectance is a flat surface's at normal incidence, and the colour is that of its mirror reflection in daylight. They and ε are means over polarisations. The film is free-standing and has that mean ε, and the sunlight is AM1.5G. The sphere is far smaller than the wavelength, and a value for a range is a mean over photon energy.", "The lowest plasmon is taken as the first energy at which ε₁ rises through zero with an ε₂ under 2, or under 5 if that zero is sharp. The strongest peak of energy loss can lie far higher. Over 8 eV ε₁ often grazes zero, so the plasmon can be many eV wide, and another zero could have counted. Its energy hasn't been tested against measurement."], "values": {"unscreened_plasma_energy_of_free_electrons_eV": 4.97, "polarisation_of_plasmon_and_onset": "none, as they are those of the mean ε", "lowest_plasmon_eV": 17.17, "interband_onset_eV": null, "reflectance_percent": {"450 nm": 49, "550 nm": 47, "633 nm": 42, "650 nm": 41}, "permittivity_at_633_nm": {"ε1": 11, "ε2": 13}, "interband_ε2": {"0.5 eV": 35, "0.75 eV": 13, "1 eV": 7.8, "1.25 eV": 8.5, "1.5 eV": 8.6, "2 eV": 14, "3 eV": 22, "5 eV": 9.9}, "colour_CIELAB": {"L*": 74, "a*": -2, "b*": -4, "C*": 4}, "sunlight_absorbed_by_an_opaque_piece_percent": 48, "daylight_through_a_10_nm_film_percent": 25, "width_of_hyperbolic_range_eV": 0.0, "absorption_of_a_small_sphere_in_water_um2_per_um3": {"400 to 700 nm": 9.6, "700 to 1350 nm": 9.7}, "mean_interband_ε2_from_800_to_2500_nm": 12}, "structure": {"origin_choice": 2, "cell": {"a": 5.985, "c": 11.818}, "sites": [["Ir", "4a", 0, 0.75, 0.125], ["Al", "16f", 0.227, 0, 0], ["Ge", "4b", 0, 0.25, 0.375]], "relaxed_in": "r²SCAN", "starting_structure": "a calculated one from the Alexandria database"}, "ground_state": {"method": "r²SCAN", "program": "dft", "energy_above_hull_meV_per_atom": 0, "magnetic_order": "none"}, "notes_on_the_results": {"notes": ["The mean ε₁ first rises through zero at 1.35 eV, but with an ε₂ of 9.6 that is too damped to count as a plasmon. The lowest zero that is sharp, or has little loss, is the plasmon at 17.17 eV.", "Up to 8 eV, the mean ε₂ of the transitions between bands has a local peak of 22 at 3.0 eV. It is already over 1 at 0.3 eV, the lowest energy that is looked at, so no onset is given. A clear window, in which it stays under 1 just above the plasmon, is looked for only where the plasmon lies under 5 eV.", "Between 0.5 and 5 eV, a small sphere of it in water absorbs with its most prominent peak at 1.25 eV, where its cross-section for each volume is 14 μm² per μm³ and ε is −2.7 + 7.3i. By 5 eV that cross-section has risen further, to 53. The sphere's plasmon needs ε₁ near −3.5 and a small ε₂.", "From 3.14 eV to 3.37 eV, ε₁ is negative for one polarisation and positive for another, and that is the widest of several such stretches. But to count as hyperbolic it has to be larger in size than ε₂ in both, and no such range is 0.05 eV wide. Within that stretch it comes nearest at 3.26 eV, where ε is 1.5 + 21i across c and −1.5 + 21i along c."]}, "run_times": {"this_property": ["r²SCAN single point with independent-particle optics (12 atoms, 288 k-points, 144-point k-mesh for the optics, 117 bands, k·p interpolation between the k-points): 71 s on 4 vCPUs (AMD EPYC)."]}}